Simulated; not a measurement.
{"property": "capture of carriers at a defect's level", "host": "diamond", "formula": "C", "space_group": "Fd-3m", "defect": "Be on a site of C next to Mg on a site of C", "symbol": "Be_C–Mg_C", "level": "(+1/0)", "series": ["Capture at the levels of Be_C–Mg_C in diamond", "Capture at the (+1/0) level of Be_C in diamond, alone and with a neighbouring defect", "Capture at the (+1/0) level of Mg_C in diamond, alone and with a neighbouring defect"], "method": "Every value is calculated by DFT, and not measured, in our plane-wave PAW DFT code. Each is under its method's name: the screened hybrid HSE06; DD-r²SCAN, which is r²SCAN with a share of 1/ε∞ = 0.173 of unscreened exact exchange; the middle-range hybrid HISS; or plain r²SCAN, whose gap is too narrow. The cell has 216 sites, on r²SCAN's lattice, with a shifted 2×2×2 k-mesh and smooth cutoffs centred on 390 eV (HSE06, DD-r²SCAN, HISS and r²SCAN). Each charge's start came from a search of many sites, shapes and spins in r²SCAN and HSE06, on an earlier build. HSE06 relaxed those starts. To find two states that a downhill path joins, one charge's structure is then given the other charge and relaxed. Each method relaxed both states at those spins, and followed each along the line through the minima, with closed shells kept unpolarised. Lower electronic states were searched for at both minima's structures, and not at the other points. The points take a looser SCF tolerance than the default, which moved a test's energy by under 0.2 meV. Where the carrier leaves its orbital on the defect, the difference of the two curves is extended as a straight line. Levels have Kumagai and Oba's correction (Phys. Rev. B 89, 195205), and count from that method's own band edges. Cross-sections follow Alkauskas, Yan and Van de Walle (Phys. Rev. B 90, 075202), on each method's anharmonic curves. All take HSE06's electron–phonon coupling with the bands within 26 meV of the edge, uncorrected for the cell's charge, and a point charge's Sommerfeld factor at HSE06's harmonic mean mass. That analysis is by our own code. There is no spin–orbit coupling, dispersion term, vibrational entropy or narrowing of the gap by vibrations.", "lab_check": {"result": "This kind missed most of the marks that were set before it was compared with measurements. Only its levels passed. The figures are HSE06's, mostly for Si, Ge and GaN, and no gate oxide or silicon nitride was checked.", "levels": "Passed in HSE06 and DD-r²SCAN, and missed in the other two. 55 of 57 were found, and missed by 0.13 eV on average (10% of the gap), and by up to 0.67. DD-r²SCAN's missed by 0.13, HISS's by 0.18 and r²SCAN's by 0.28. Differences within a host missed by 0.14 eV, which is 90% of their mean size, though those over 0.2 eV had the right sign in 93% of pairs. The only three in oxides (Ga₂O₃ and ZnO) were all about 0.4 eV too shallow (34 to 71% of their depth). HSE06's gaps of GaN and AlN are 8% too narrow, and the other hybrids' 5 to 16% too wide. Oxides' gaps may be further off.", "relaxation_energies": "Missed. 20 were too large by 0.17 eV on average (53% of the measured mean), as an offset and not a factor, and the other hybrids' were larger still. In GaN about 0.07 eV of that comes from how the measured ones are defined. Changes within a host were good to 28%, and those over 0.1 eV had the right sign in 96% of pairs. Ten phonon energies were 37% too low, largely as they leave out the ions beyond the cell.", "light": "Missed. All 16 energies were too low, by 0.45 eV on average (17%; DD-r²SCAN's missed by 12% and HISS's by 11%) and by up to 1.3 in ZnO, though changes over 0.2 eV within a host all had the right sign. Ten widths in GaN were within 11% on average, but their order was unreliable.", "cross_sections": "Missed badly. 30 of 44 got a value. The 16 that release under three times their relaxation energy were off by a median factor of 10, and by up to 10⁵. The other 14 were off by a median factor of about 6,000, and by up to 10¹⁰ or more, nearly all too low, as were all 7 at attractive centres.", "barriers": "Missed. The cross-sections' own had a value for only 11, which missed by 0.02 eV on average, or as much as their size. Of the 16 classical barriers on the curves, 8 were under 0.1 eV, and the rest were 0.12 to 2.3 eV. So a high barrier or a small cross-section here doesn't show that the real capture is slow."}, "known_error": "A random sample, of 69 levels of 25 defects, was repeated in HSE06 in a cell about twice as large, at one k-point. In gaps over 2 eV the levels moved by 0.3% of the gap on average, the relaxation energies by 1.5% of their mean and the barriers by 5% of theirs. In narrower gaps those were 1.3%, 7% and 27%, the last mostly in a few cases. Cross-sections typically moved under twofold, but at worst by over 10⁵ (in Ge). By the later, fuller set of those repeats, about one in nine distances between the minima, and one in seven Huang–Rhys factors, moved by 10% or more. Searching 26 crossings in all coordinates changed their barriers by about 20% of their mean, and lowered 5 by over 0.1 eV. In a small cell, VASP's HSE06 repeated 172 sums of the two relaxation energies to 0.3% of their mean in the wider gaps, and to 0.5% in the narrower. In one more it ended in another electronic state, and was 55% higher. A barrier that rests on an extended curve is rough. Searching 61 defects again, with three times the random moves, found a lower state at 7 of their 183 stable charges (4%).", "definitions": "Q is the mass-weighted distance along the straight line from the higher charge's minimum (x = 0) to the lower's (x = 1). A charge's relaxation energy is its energy at the other's structure above its own minimum. Its phonon energy is from the cell's curvature along Q about that minimum, and its Huang–Rhys factor counts the phonons in its relaxation. A barrier on the curves is the least classical energy at which the two states meet, with the carrier at its band's edge. Tunnelling or a crossing off the line can make a real activation energy far lower, and a repulsive centre's field adds to it. Marcus's is (released − λ)²/4λ, for the mean relaxation energy λ, where the two are within twofold. A capture is inverted if it releases more than the final charge's relaxation energy. Light's energies are vertical ones, between the level and that band's edge. They're given where they lie in the gap and both charges keep the carrier on the defect, and don't show that it glows. A width is at half height, for a Gaussian. It takes one vibration along the line for all those in the cell, and so is narrower than they would give wherever soft and stiff ones both take part. A cross-section is for direct capture by many phonons alone, into one final structure, and is the coefficient over √(3kT/m), with the density-of-states mass. It leaves out capture through excited or hydrogen-like states, other vibrations, Auger capture and light, so a real one can be far larger. The carrier is taken to be in its band, though many oxides trap holes by themselves. A host's atom between the sites, with an empty site beside it, has sometimes just swung aside by about 1 Å, with its bonds whole. A small v is a vacancy.", "band_gap_eV": {"HSE06": 5.29, "DD-r²SCAN": 5.59, "HISS": 6.02, "r²SCAN": 4.36}, "level_above_valence_band_eV": {"HSE06": 0.39, "DD-r²SCAN": 0.49, "HISS": 0.6, "r²SCAN": 0.11}, "distance_between_the_minima_u½Å": {"HSE06": 0.36, "DD-r²SCAN": 0.34, "HISS": 0.36, "r²SCAN": 0.31}, "longest_move_of_an_atom_Å": {"HSE06": 0.05, "DD-r²SCAN": 0.04, "HISS": 0.04, "r²SCAN": 0.04}, "states": [{"charge": 1, "net_spin_μB": 1, "structure_in_HSE06": "One Be lies 0.96 Å from a 4-fold site of C, with 6 C at 1.64 to 1.88 Å and 1 Mg at 1.90 Å. One Mg lies 0.60 Å from a 4-fold site of C, with 1 Be at 1.90 Å and 11 C at 2.03 to 2.63 Å. Those two atoms are 1.90 Å apart. Only an atom's twelve nearest neighbours are counted, and others may be as near as the last.", "relaxation_energy_eV": {"HSE06": 0.12, "DD-r²SCAN": 0.12, "HISS": 0.14, "r²SCAN": 0.09}, "phonon_energy_meV": {"HSE06": 88, "DD-r²SCAN": 93, "HISS": 96, "r²SCAN": 86}, "Huang_Rhys_factor": {"HSE06": 1.4, "DD-r²SCAN": 1.3, "HISS": 1.5, "r²SCAN": 0.99}}, {"charge": 0, "net_spin_μB": 2, "structure_in_HSE06": "One Be lies 0.93 Å from a 4-fold site of C, with 6 C at 1.63 to 1.89 Å and 1 Mg at 1.90 Å. One Mg lies 0.57 Å from a 4-fold site of C, with 1 Be at 1.90 Å and 6 C at 2.00 to 2.18 Å. Those two atoms are 1.90 Å apart.", "relaxation_energy_eV": {"HSE06": 0.13, "DD-r²SCAN": 0.13, "HISS": 0.14, "r²SCAN": 0.09}, "phonon_energy_meV": {"HSE06": 91, "DD-r²SCAN": 95, "HISS": 97, "r²SCAN": 90}, "Huang_Rhys_factor": {"HSE06": 1.4, "DD-r²SCAN": 1.3, "HISS": 1.5, "r²SCAN": 1.0}}], "electron_capture": {"reaction": "Be_C–Mg_C(+1) + e⁻ → Be_C–Mg_C(0)", "centre": "attractive", "energy_released_eV": {"HSE06": 4.91, "DD-r²SCAN": 5.09, "HISS": 5.42, "r²SCAN": 4.25}, "barrier_on_the_curves_eV": {"HSE06": "over 2.5", "DD-r²SCAN": "over 2.5", "HISS": "over 2.5", "r²SCAN": "over 2.5"}, "Marcus's_barrier_eV": {"HSE06": "over 2.5", "DD-r²SCAN": "over 2.5", "HISS": "over 2.5", "r²SCAN": "over 2.5"}, "emitted_light_eV": {"HSE06": 4.78, "DD-r²SCAN": 4.97, "HISS": 5.28, "r²SCAN": 4.16}, "its_width_at_0_K_eV": {"HSE06": 0.25, "DD-r²SCAN": 0.26, "HISS": 0.28, "r²SCAN": 0.21}, "absorbed_light_that_frees_the_carrier_eV": {"HSE06": 5.03, "DD-r²SCAN": 5.22, "HISS": 5.57, "r²SCAN": 4.33}, "doubts_on_the_cross_section": "In HSE06 the capture releases over three times its relaxation energy, where one vibration gives far too little, and other routes usually take over. The coupling is that of one of several orbitals of nearly the same energy, so the carrier's own may differ. An attractive centre often captures much faster through its hydrogen-like states.", "direct_multiphonon_cross_section_at_300_K_cm²": {"HSE06": "under 1e-24", "DD-r²SCAN": "under 1e-24", "HISS": "under 1e-24", "r²SCAN": "under 1e-24"}, "in_HSE06": {"coupling_eV_per_u½Å": 0.018, "coupling_taken_at": "Be_C–Mg_C(0)", "Sommerfeld_factor_at_300_K": 17.0}}, "hole_capture": {"reaction": "Be_C–Mg_C(0) + h⁺ → Be_C–Mg_C(+1)", "centre": "neutral", "energy_released_eV": {"HSE06": 0.39, "DD-r²SCAN": 0.49, "HISS": 0.6, "r²SCAN": 0.11}, "barrier_rests_on_an_extended_curve_in": "r²SCAN", "barrier_on_the_curves_eV": {"r²SCAN": 0.0}, "Marcus's_barrier_eV": {"HSE06": 0.14, "DD-r²SCAN": 0.27, "HISS": 0.36, "r²SCAN": 0.0}, "emitted_light_eV": {"HSE06": 0.26, "DD-r²SCAN": 0.37, "HISS": 0.45}, "its_width_at_0_K_eV": {"DD-r²SCAN": 0.25, "HISS": 0.28}, "absorbed_light_that_frees_the_carrier_eV": {"HSE06": 0.51, "DD-r²SCAN": 0.62, "HISS": 0.74, "r²SCAN": 0.2}, "doubts_on_the_cross_section": "In HSE06 the capture releases over three times its relaxation energy, where one vibration gives far too little, and other routes usually take over.", "direct_multiphonon_cross_section_at_300_K_cm²": {"HSE06": 1.5e-15, "DD-r²SCAN": 5.2e-16, "HISS": 2.6e-16, "r²SCAN": 3.6e-15}, "its_range_among_the_hybrids_in_decades": 0.8, "in_HSE06": {"coupling_eV_per_u½Å": 0.11, "coupling_taken_at": "Be_C–Mg_C(+1)", "Sommerfeld_factor_at_300_K": 1.0, "coefficient_at_300_K_cm³_per_s": 2.3e-08, "cross_section_cm²": {"150 K": 2e-15, "450 K": 1.4e-15}, "its_activation_energy_near_300_K_eV": -0.01}}, "agreement_between_methods": {"the_level_lies": {"in the gap's lower half": "HSE06, DD-r²SCAN, HISS and r²SCAN"}, "the_lower_barrier_on_the_curves_is": {"the hole's": "HSE06, DD-r²SCAN, HISS and r²SCAN"}, "the_electron's_capture_is": {"inverted": "HSE06, DD-r²SCAN, HISS and r²SCAN"}, "the_hole's_capture_is": {"inverted": "HSE06, DD-r²SCAN, HISS and r²SCAN"}, "range_of_λ_among_the_hybrids_as_percent_of_its_mean": 16}, "atoms_in_HSE06": {"orbital_that_takes_the_carrier": "By Löwdin's projections at x = 0.5 and one k-point, which can make like atoms differ, it has 49% on C9 (mostly p), and 11% on the half of the atoms that is furthest from the defect.", "bonds_and_near_distances_that_change_most_Å_from_+1_to_0": ["C9–Mg1 2.067 → 2.003", "C3–Mg1 2.141 → 2.180", "C10–Mg1 2.574 → 2.612", "C11–Mg1 2.575 → 2.612", "C8–Mg1 2.028 → 2.003", "C7–Mg1 2.028 → 2.003"], "columns": "atom | place at x = 0, in Å from the defect's middle | move to x = 1, in Å | moments at x = 0 and 1, in μB", "nearest_atoms": ["Be1 | 0.57 -0.54 0.54 | -0.02 0.01 -0.01 | 0.00 0.00", "Mg1 | -0.57 0.54 -0.54 | 0.02 0.03 -0.03 | 0.06 0.12", "C1 | 0.96 1.00 0.94 | 0.00 0.00 0.00 | 0.00 0.01", "C2 | 0.96 -0.94 -1.00 | 0.00 0.00 0.00 | 0.00 0.01", "C3 | -0.98 -0.95 0.94 | 0.00 0.01 -0.01 | 0.01 0.01", "C4 | 1.82 0.04 1.81 | 0.00 0.00 0.00 | 0.00 0.00", "C5 | 1.82 -1.81 -0.04 | 0.00 0.00 0.00 | 0.00 0.00", "C6 | -0.02 -1.81 1.80 | 0.00 0.00 0.00 | 0.00 0.00", "C7 | -1.89 1.94 0.11 | 0.00 -0.03 -0.01 | 0.36 0.36", "C8 | -1.89 -0.11 -1.94 | 0.00 0.01 0.03 | 0.36 0.36", "C9 | 0.12 1.92 -1.92 | 0.00 -0.01 0.01 | -0.20 0.36", "C10 | -2.67 0.90 0.89 | -0.01 0.01 0.01 | 0.03 0.03", "C11 | -2.67 -0.89 -0.90 | -0.01 0.00 -0.01 | 0.03 0.03"]}, "curves_in_HSE06": {"columns": "x | Q in u½Å | the cell's energy in eV above its own minimum, of Be_C–Mg_C(+1) | of Be_C–Mg_C(0). Brackets mark a point that the curve leaves out, as one charge's electrons are changing their state there or before it, and a dash one that wasn't obtained.", "points": ["-4.76 | -1.71 | 2.594 | 3.816", "-3.46 | -1.24 | 1.395 | 2.342", "-2.25 | -0.81 | 0.595 | 1.266", "-1.07 | -0.39 | 0.138 | 0.527", "0.00 | 0.00 | 0.000 | 0.125", "0.25 | 0.09 | 0.007 | 0.071", "0.50 | 0.18 | 0.030 | 0.032", "0.75 | 0.27 | 0.068 | 0.008", "1.00 | 0.36 | 0.121 | 0.000", "2.05 | 0.74 | 0.517 | 0.144", "3.14 | 1.12 | 1.223 | 0.610", "4.21 | 1.51 | (1.866) | 1.411", "5.30 | 1.90 | – | 2.614"]}, "host_crystal": {"primitive_cell_Å": ["0.0000 1.7799 -1.7799", "-1.7799 -1.7799 0.0000", "0.0000 1.7799 1.7799"], "supercell_matrix": [[-3, 0, 3], [-3, 0, -3], [-3, -6, -3]], "nearest_image_Å": 10.7, "means_over_directions_in_r²SCAN": {"optical_permittivity": 5.78, "static_permittivity": 5.78}, "masses_of_one_band_and_valley_in_HSE06": {"electron": {"density_of_states": 0.48, "harmonic_mean": 0.37}, "hole": {"density_of_states": 0.61, "harmonic_mean": 0.33}}}, "run_times": ["HSE06 relaxation and search for lower electronic states in our DFT code, 3 runs (216 atoms): 26 to 33 s each on one H100.", "HSE06 in our DFT code: both charges' relaxations, the points of both curves, and the searches for lower electronic states (216 atoms): 218 s on one H100.", "HSE06 relaxation of the perfect supercell, and band edges in the primitive cell, in our DFT code (216 atoms): 9 s on one H200.", "HSE06 electron–phonon couplings with the band edges in our DFT code (216 atoms): 133 s on one H100.", "DD-r²SCAN in our DFT code: both charges' relaxations, the points of both curves, and the searches for lower electronic states (216 atoms): 273 s on one H100.", "DD-r²SCAN relaxation of the perfect supercell, and band edges in the primitive cell, in our DFT code (216 atoms): 15 s on one H200.", "HISS in our DFT code: both charges' relaxations, the points of both curves, and the searches for lower electronic states (216 atoms): 233 s on one H100.", "HISS relaxation of the perfect supercell, and band edges in the primitive cell, in our DFT code (216 atoms): 27 s on one H200.", "r²SCAN in our DFT code: both charges' relaxations, the points of both curves, and the searches for lower electronic states (216 atoms): 1,193 s on 32 vCPUs (AMD EPYC 9755).", "r²SCAN relaxation of the perfect supercell, and band edges in the primitive cell, in our DFT code (216 atoms): 27 s on 32 vCPUs (Intel Xeon)."]}